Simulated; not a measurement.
{"formula": "Tl2ZrI2Br4", "space_group": "C2/m", "property": "orbital make-up of the electronic states", "method": {"name": "r²SCAN+rVV10, with Löwdin's projections of the states", "program": "our DFT code", "known_error": "In our tests on 61 crystals, our DFT code and VASP agreed within 0.05 eV on a centre and 1 point on a share nine times in ten, but another choice of orbitals often changes a share by 10 to 60% of itself, and typically moves a centre by 0.1 eV, or by 0.3 for an early metal's d and 0.7 for a metal's p."}, "notes": ["Our DFT code projects the states on free atoms' orbitals, made orthogonal by Löwdin's method, and our own script averages over energy, so counts and shares are approximate.", "A shell's centre is the mean energy of the middle 80% of its filled states, over all its element's atoms, and its marks are the means around their 10% and 90% points. Its count includes its share of the bonds, so a formally empty shell has one too.", "Energies are from the valence-band top, and states are counted down to −17 eV. A shell may have gaps between its marks, so its centre is a mean and needn't be a level. Weight in a distant band can pull a mark far out, and the centre too.", "The shares of the highest filled and the lowest empty state are means over any states that are degenerate with them. Those within 0.3 eV can differ, since a flatter band nearby can outweigh that state.", "The rest of the states lies in shells that aren't named, such as most elements' outer s, or in no orbital, as between the atoms. Most metals' empty p shells aren't projected on, so their neighbours' counts and shares take in part of that weight.", "These states are calculated without spin–orbit coupling, which would split Br 4p, I 5p and Tl 6p.", "The remaining notes are on the crystal's structure and ground state.", "The gap of a halide in r²SCAN+rVV10 is typically 25 to 35% too narrow, by our tests.", "With spin–orbit coupling a gap in r²SCAN+rVV10 is usually too narrow, so it needn't be nearer the real one than the gap without."], "values": {"filled_shells": {"Tl 6s": {"electrons_per_atom": 2.0, "centre_eV": -3.69, "lower_mark_eV": -4.6, "upper_mark_eV": -0.7}, "Tl 6p": {"electrons_per_atom": 0.8, "centre_eV": null, "lower_mark_eV": null, "upper_mark_eV": -0.8}, "Zr 4d": {"electrons_per_atom": 2.5, "centre_eV": null, "lower_mark_eV": null, "upper_mark_eV": -1.3}, "I 5p": {"electrons_per_atom": 5.2, "centre_eV": -1.13, "lower_mark_eV": -2.9, "upper_mark_eV": -0.3}, "Br 4p": {"electrons_per_atom": 5.3, "centre_eV": -1.87, "lower_mark_eV": -3.4, "upper_mark_eV": -0.5}}, "shares_within_0.3_eV_of_the_valence_band_top_percent": {"I 5p": 57, "Br 4p": 33, "Tl 6s": 7, "Tl 6p": 1, "Zr 4d": 1, "the rest": 1}, "shares_within_0.3_eV_of_the_conduction_band_bottom_percent": {"Zr 4d": 78, "Br 4p": 8, "Tl 6p": 7, "I 5p": 4, "the rest": 3}, "shares_of_the_highest_filled_state_percent": {"I 5p": 48, "Br 4p": 42, "Tl 6s": 9, "Tl 6p": 1, "the rest": 1}, "shares_of_the_lowest_empty_state_percent": {"Zr 4d": 82, "Tl 6p": 9, "Br 4p": 5, "I 5p": 1, "the rest": 3}}, "structure": {"cell": {"a": 13.564, "b": 7.373, "c": 7.467, "beta": 123.91}, "sites": [["Tl", "4i", 0.2461, 0, 0.7919], ["Zr", "2a", 0, 0, 0], ["I", "4i", 0.2511, 0, 0.3266], ["Br", "8j", 0.0332, 0.249, 0.7889]], "relaxed_in": "r²SCAN+rVV10", "starting_structure": "a calculated one from the Alexandria database"}, "ground_state": {"method": "r²SCAN+rVV10", "program": "our DFT code", "energy_above_hull_meV_per_atom": 11, "magnetic_order": "none"}, "notes_on_the_results": {"notes": ["Part of Tl 6p lies far down, among the s bands, which pull its lower mark down to −13.4 eV, and can pull its centre too, which comes out at −3.84 eV, so neither is given as a value.", "Part of Zr 4d lies far down, among the s bands, which pull its lower mark down to −9.2 eV, and can pull its centre too, which comes out at −2.71 eV, so neither is given as a value."]}, "run_times": {"this_property": ["Our DFT code, r²SCAN+rVV10 single point with density of states (9 atoms, 100 k-points, 900-point k-mesh for the density of states): 18 s on 16 vCPUs (AMD EPYC)."]}}